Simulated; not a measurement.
{"formula": "Pt2SnS6", "space_group": "C2/m", "property": "point defect", "of": {"defect": "Al on Sn's site"}, "method": {"name": "HSE06 supercell at one k-point, with the atoms held where r²SCAN+rVV10 left them after a search in PBEsol, and corrected for its size", "program": "VASP 6.6.1, with our DFT code for the band gap and the permittivities, and pydefect 0.10.1 for the correction", "known_error": "Only two deep acceptors' levels were checked, which were 0.06 and 0.13 eV deeper than measured; it binds localised holes less deeply than our study in r²SCAN, by up to 2 eV in the widest gaps."}, "notes": ["Charges from +1 to −1 were calculated, in a supercell of 54 atoms whose images lie 10.7 Å apart. There, at one mean-value k-point, away from Γ, VASP relaxed eight defect structures with PBEsol, and then, with r²SCAN+rVV10, the best at each charge that the defect held. A relaxation stops, often at its first step in the second functional, once it is predicted to gain under 4 meV more in the first or 8 meV in the second, and that gain is counted. One that runs out of steps may have up to 50 meV left. The size correction (after Kumagai and Oba) uses a static permittivity of 6.4 to 16.0 by axis.", "Only the nearest neighbours are listed, so longer bonds may be left out.", "The remaining notes are on the crystal's structure and ground state.", "The gap in r²SCAN+rVV10 is typically 20 to 30% too narrow, by our tests."], "caution": "Some of these results are doubtful; see the notes after them.", "values": {"host_band_gap_eV": 1.93, "stable_charges": [0, -1], "further_charges_may_be_stable": true, "transition_levels": [{"charges": "0/-1", "above_valence_band_eV": null, "below_conduction_band_eV": null}]}, "structure": {"cell": {"a": 11.417, "b": 3.579, "c": 9.937, "beta": 113.78}, "sites": [["Pt", "4i", 0.3312, 0, 0.6641], ["Sn", "2a", 0, 0, 0], ["S", "4i", 0.0165, 0, 0.2647], ["S", "4i", 0.3206, 0, 0.42], ["S", "4i", 0.3257, 0, 0.9016]], "relaxed_in": "r²SCAN+rVV10", "starting_structure": "a calculated one from the Alexandria database"}, "ground_state": {"method": "r²SCAN+rVV10", "program": "our DFT code", "energy_above_hull_meV_per_atom": 0, "magnetic_order": "none"}, "notes_on_the_results": {"notes": ["VASP then ran HSE06 on two of the defect's structures and on the perfect cell, with the atoms held. Those are the states that were stable in r²SCAN or might become so, and the hybrid hasn't tested any other charge. The valence-band top is the perfect cell's highest level, moved by r²SCAN's step from its k-point to the true top, and the gap of 1.9 eV is HSE06's by our DFT code. These values leave out spin–orbit coupling, which widens the ground state's gap by 0.02 eV.", "A carrier is widely spread in the hybrid. In so small a cell its exchange with itself and the size correction then make its level too deep, so that isn't settled. In our tests such acceptors came out 0.15 to 0.35 eV deeper than measured.", "As the Fermi level rises through the gap, the defect's charge goes from 0 to −1. (0/−1) isn't settled, and came out 0.20 eV above the valence-band top and 1.72 eV below the conduction-band bottom. No positive state was found to be stable in the gap (but no starting structure put a second hole into the first one's distortion).", "Counting from the valence-band top, the study from r²SCAN+rVV10's energies, in the same gap, has (0/−1) at 0.21 eV. That study's energy at a charge of 0 isn't plain r²SCAN's, whose self-interaction tends to spread a carrier. The trapped hole's energy is taken from its orbital, as calculated in the same structure without that carrier.", "At a charge of −1, it has 6 S at 2.43 Å, where Sn had 6 S at 2.56 Å. At a charge of 0, with one unpaired electron and 37% of the atoms' spin on one S, it has 6 S at 2.35 to 2.47 Å, where Sn had 6 S at 2.56 Å.", "At a charge of 0 a carrier has a wide orbital, which in so small a cell gains up to 0.12 eV too much by exchange with itself, so it may be bound that much less."]}, "run_times": {"this_property": ["Our DFT code, r²SCAN single point, 2 runs (9 atoms): 9 s (54 k-points) and 17 s (240 k-points) on 4 vCPUs (AMD EPYC).", "Our DFT code, r²SCAN single point with band energies, 4 runs (9 atoms, 54 k-points): from 10 s (bands at 15 k-points) to 17 s (bands at 103 k-points) on 4 vCPUs (AMD EPYC), summing to 50 s.", "Our DFT code, HSE06 single point with band energies (9 atoms, 120 k-points, bands at 8 k-points): 2.9 min on 16 vCPUs (Intel Xeon).", "Our DFT code, r²SCAN single point with band energies (9 atoms, 135 k-points, bands at 4 k-points): 14 s on 4 vCPUs (Intel Xeon).", "Our DFT code, r²SCAN DFPT Γ-point phonons, permittivity and Born charges with their ground state (9 atoms, 120 k-points, further k-points of its own for the field's response): 1.8 min on 16 vCPUs (Intel Xeon).", "pydefect, finite-size charge corrections, 12 runs: 2 to 3 s each on 4 vCPUs (Intel Xeon), summing to 25 s.", "Its runs, timed or not, include those on the perfect crystal, and the semilocal search for the defect's structures."]}}